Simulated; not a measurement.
{"series": "recombinative desorption, as the reaction changes (crystal: Si; face: (001)-2×1; cover of the other sites: H; site: the two atoms of one dimer; strain: strained by −1.5% in its plane)", "what_changes": "the reaction", "about": "These values are gathered from the members' own records, and the series may have further members that aren't given here. A pair of members is compared in the methods that have both. The methods disagree on it if two put it in opposite orders, each by more than any stated margin, and it's otherwise too close to tell if one is within that margin. Signs are counted likewise. A percentage is null where the mean size is within the margin. Agreement between methods doesn't show that they're right.", "quantities": [{"quantity": "the barrier from the lowest earlier minimum on the surface to the saddle, in eV", "methods_and_checks": ["Plane-wave PAW DFT on slabs in the DFT code, with no zero-point terms. A learned potential proposed the structures, r²SCAN+rVV10 converged them, and any other method is a single point on those. This sort of step missed our check against measurements. Against 6 measured barriers to the desorption of H₂ from Si, Ge and diamond, and of HCl and HBr from Ge, with zero-point terms added and the lowest of our mechanisms for each, r²SCAN+rVV10 was off by 0.33 eV on average (15% of their mean size), and too high in 4. On the same structures the error was 0.34 eV (15%) in HSE06-D3(BJ), 0.43 eV (19%) in rev-vdW-DF2, 0.49 eV (21%) in RPBE. Of 8 differences over 0.3 eV between those cases, r²SCAN+rVV10 had the right sign in 8, and was off by 0.63 eV (39%) on average. Most of the references rest on desorption peaks with an assumed prefactor, and are uncertain by about 15%. The largest misses, on diamond, are each for one mechanism. RPBE has no dispersion term, so can put a state that dispersion binds, as it does a large adsorbed molecule, far too high. The methods' agreement is therefore also counted without it. A value “on a cluster” is a hybrid's on the slab, corrected to the named method on a cluster that is cut from it, and so isn't independent of that hybrid's."], "members": [{"member": "Cl* + H* → HCl(g), at the two atoms of one dimer (Si–Cl and Si–H)", "note": "Its own record lists a doubt. Its saddle is very loose, or another motion's.", "r²SCAN+rVV10": 2.81, "CCSD(T) on a cluster": 2.82, "HSE06-D3(BJ)": 2.72, "rev-vdW-DF2": 2.56, "RPBE": 2.52, "ωB97M-V": 2.84}, {"member": "H* + H* → H₂(g), at the two atoms of one dimer (Si–H and Si–H)", "r²SCAN+rVV10": 2.69, "CCSD(T) on a cluster": 2.94, "HSE06-D3(BJ)": 2.65, "rev-vdW-DF2": 2.52, "RPBE": 2.54, "ωB97M-V": 2.92}], "agreement": {"margin": 0.03, "all methods but CCSD(T) on a cluster and RPBE": {"on_each_member's_sign": {"agree": 2, "disagree": 0}, "on_each_pair's_order": {"agree": 0, "disagree": 1}}, "all methods": {"on_each_member's_sign": {"agree": 2, "disagree": 0}, "on_each_pair's_order": {"agree": 0, "disagree": 1}}, "HSE06-D3(BJ) against r²SCAN+rVV10": {"on_each_member's_sign": {"agree": 2, "disagree": 0}, "on_each_pair's_order": {"agree": 1, "disagree": 0}, "mean_difference": -0.065, "mean_absolute_difference_as_percent_of_the_mean_size": 2.4, "mean_absolute_difference_in_changes_between_members_as_percent_of_their_mean_size": 41.7}, "rev-vdW-DF2 against r²SCAN+rVV10": {"on_each_member's_sign": {"agree": 2, "disagree": 0}, "on_each_pair's_order": {"agree": 1, "disagree": 0}, "mean_difference": -0.21, "mean_absolute_difference_as_percent_of_the_mean_size": 7.6, "mean_absolute_difference_in_changes_between_members_as_percent_of_their_mean_size": 66.7}, "ωB97M-V against r²SCAN+rVV10": {"on_each_member's_sign": {"agree": 2, "disagree": 0}, "on_each_pair's_order": {"agree": 0, "disagree": 1}, "mean_difference": 0.13, "mean_absolute_difference_as_percent_of_the_mean_size": 4.7, "mean_absolute_difference_in_changes_between_members_as_percent_of_their_mean_size": 166.7}, "CCSD(T) on a cluster against r²SCAN+rVV10": {"on_each_member's_sign": {"agree": 2, "disagree": 0}, "on_each_pair's_order": {"agree": 0, "disagree": 1}, "mean_difference": 0.13, "mean_absolute_difference_as_percent_of_the_mean_size": 4.7, "mean_absolute_difference_in_changes_between_members_as_percent_of_their_mean_size": 200.0}, "RPBE against r²SCAN+rVV10": {"on_each_member's_sign": {"agree": 2, "disagree": 0}, "on_each_pair's_order": {"agree": 0, "disagree": 0, "too_close_to_tell": 1}, "mean_difference": -0.22, "mean_absolute_difference_as_percent_of_the_mean_size": 8.0, "mean_absolute_difference_in_changes_between_members_as_percent_of_their_mean_size": 116.7}}}, {"quantity": "the largest rise on the whole way from the reactants to the products, any desorption included, in eV", "methods_and_checks": ["Plane-wave PAW DFT on slabs in the DFT code, with no zero-point terms. A learned potential proposed the structures, r²SCAN+rVV10 converged them, and any other method is a single point on those. This sort of step missed our check against measurements. Against 6 measured barriers to the desorption of H₂ from Si, Ge and diamond, and of HCl and HBr from Ge, with zero-point terms added and the lowest of our mechanisms for each, r²SCAN+rVV10 was off by 0.33 eV on average (15% of their mean size), and too high in 4. On the same structures the error was 0.34 eV (15%) in HSE06-D3(BJ), 0.43 eV (19%) in rev-vdW-DF2, 0.49 eV (21%) in RPBE. Of 8 differences over 0.3 eV between those cases, r²SCAN+rVV10 had the right sign in 8, and was off by 0.63 eV (39%) on average. Most of the references rest on desorption peaks with an assumed prefactor, and are uncertain by about 15%. The largest misses, on diamond, are each for one mechanism. RPBE has no dispersion term, so can put a state that dispersion binds, as it does a large adsorbed molecule, far too high. The methods' agreement is therefore also counted without it. A value “on a cluster” is a hybrid's on the slab, corrected to the named method on a cluster that is cut from it, and so isn't independent of that hybrid's."], "members": [{"member": "Cl* + H* → HCl(g), at the two atoms of one dimer (Si–Cl and Si–H)", "note": "Its own record lists a doubt.", "r²SCAN+rVV10": 3.07, "CCSD(T) on a cluster": 3.06, "HSE06-D3(BJ)": 3.03, "rev-vdW-DF2": 2.81, "RPBE": 2.52, "ωB97M-V": 3.17}, {"member": "H* + H* → H₂(g), at the two atoms of one dimer (Si–H and Si–H)", "r²SCAN+rVV10": 2.69, "CCSD(T) on a cluster": 2.94, "HSE06-D3(BJ)": 2.65, "rev-vdW-DF2": 2.52, "RPBE": 2.54, "ωB97M-V": 2.92}], "agreement": {"margin": 0.03, "all methods but CCSD(T) on a cluster and RPBE": {"on_each_member's_sign": {"agree": 2, "disagree": 0}, "on_each_pair's_order": {"agree": 1, "disagree": 0}}, "all methods": {"on_each_member's_sign": {"agree": 2, "disagree": 0}, "on_each_pair's_order": {"agree": 0, "disagree": 0, "too_close_to_tell": 1}}, "HSE06-D3(BJ) against r²SCAN+rVV10": {"on_each_member's_sign": {"agree": 2, "disagree": 0}, "on_each_pair's_order": {"agree": 1, "disagree": 0}, "mean_difference": -0.04, "mean_absolute_difference_as_percent_of_the_mean_size": 1.4, "mean_absolute_difference_in_changes_between_members_as_percent_of_their_mean_size": 0.0}, "rev-vdW-DF2 against r²SCAN+rVV10": {"on_each_member's_sign": {"agree": 2, "disagree": 0}, "on_each_pair's_order": {"agree": 1, "disagree": 0}, "mean_difference": -0.215, "mean_absolute_difference_as_percent_of_the_mean_size": 7.5, "mean_absolute_difference_in_changes_between_members_as_percent_of_their_mean_size": 23.7}, "ωB97M-V against r²SCAN+rVV10": {"on_each_member's_sign": {"agree": 2, "disagree": 0}, "on_each_pair's_order": {"agree": 1, "disagree": 0}, "mean_difference": 0.165, "mean_absolute_difference_as_percent_of_the_mean_size": 5.7, "mean_absolute_difference_in_changes_between_members_as_percent_of_their_mean_size": 34.2}, "CCSD(T) on a cluster against r²SCAN+rVV10": {"on_each_member's_sign": {"agree": 2, "disagree": 0}, "on_each_pair's_order": {"agree": 1, "disagree": 0}, "mean_difference": 0.12, "mean_absolute_difference_as_percent_of_the_mean_size": 4.5, "mean_absolute_difference_in_changes_between_members_as_percent_of_their_mean_size": 68.4}, "RPBE against r²SCAN+rVV10": {"on_each_member's_sign": {"agree": 2, "disagree": 0}, "on_each_pair's_order": {"agree": 0, "disagree": 0, "too_close_to_tell": 1}, "mean_difference": -0.35, "mean_absolute_difference_as_percent_of_the_mean_size": 12.2, "mean_absolute_difference_in_changes_between_members_as_percent_of_their_mean_size": 105.3}}}, {"quantity": "the reaction energy, in eV", "methods_and_checks": ["Plane-wave PAW DFT on slabs in the DFT code, with no zero-point terms. A learned potential proposed the structures, r²SCAN+rVV10 converged them, and any other method is a single point on those. This sort of step missed our check against measurements. Against 6 measured barriers to the desorption of H₂ from Si, Ge and diamond, and of HCl and HBr from Ge, with zero-point terms added and the lowest of our mechanisms for each, r²SCAN+rVV10 was off by 0.33 eV on average (15% of their mean size), and too high in 4. On the same structures the error was 0.34 eV (15%) in HSE06-D3(BJ), 0.43 eV (19%) in rev-vdW-DF2, 0.49 eV (21%) in RPBE. Of 8 differences over 0.3 eV between those cases, r²SCAN+rVV10 had the right sign in 8, and was off by 0.63 eV (39%) on average. Most of the references rest on desorption peaks with an assumed prefactor, and are uncertain by about 15%. The largest misses, on diamond, are each for one mechanism. RPBE has no dispersion term, so can put a state that dispersion binds, as it does a large adsorbed molecule, far too high. The methods' agreement is therefore also counted without it. A value “on a cluster” is a hybrid's on the slab, corrected to the named method on a cluster that is cut from it, and so isn't independent of that hybrid's."], "members": [{"member": "Cl* + H* → HCl(g), at the two atoms of one dimer (Si–Cl and Si–H)", "note": "Its own record lists a doubt.", "r²SCAN+rVV10": 3.07, "CCSD(T) on a cluster": 3.06, "HSE06-D3(BJ)": 3.03, "rev-vdW-DF2": 2.81, "RPBE": 2.48, "ωB97M-V": 3.17}, {"member": "H* + H* → H₂(g), at the two atoms of one dimer (Si–H and Si–H)", "r²SCAN+rVV10": 2.22, "CCSD(T) on a cluster": 2.28, "HSE06-D3(BJ)": 2.2, "rev-vdW-DF2": 1.96, "RPBE": 1.83, "ωB97M-V": 2.37}], "agreement": {"margin": 0.03, "all methods but CCSD(T) on a cluster and RPBE": {"on_each_member's_sign": {"agree": 2, "disagree": 0}, "on_each_pair's_order": {"agree": 1, "disagree": 0}}, "all methods": {"on_each_member's_sign": {"agree": 2, "disagree": 0}, "on_each_pair's_order": {"agree": 1, "disagree": 0}}, "HSE06-D3(BJ) against r²SCAN+rVV10": {"on_each_member's_sign": {"agree": 2, "disagree": 0}, "on_each_pair's_order": {"agree": 1, "disagree": 0}, "mean_difference": -0.03, "mean_absolute_difference_as_percent_of_the_mean_size": 1.1, "mean_absolute_difference_in_changes_between_members_as_percent_of_their_mean_size": 2.4}, "rev-vdW-DF2 against r²SCAN+rVV10": {"on_each_member's_sign": {"agree": 2, "disagree": 0}, "on_each_pair's_order": {"agree": 1, "disagree": 0}, "mean_difference": -0.26, "mean_absolute_difference_as_percent_of_the_mean_size": 9.8, "mean_absolute_difference_in_changes_between_members_as_percent_of_their_mean_size": 0.0}, "ωB97M-V against r²SCAN+rVV10": {"on_each_member's_sign": {"agree": 2, "disagree": 0}, "on_each_pair's_order": {"agree": 1, "disagree": 0}, "mean_difference": 0.125, "mean_absolute_difference_as_percent_of_the_mean_size": 4.7, "mean_absolute_difference_in_changes_between_members_as_percent_of_their_mean_size": 5.9}, "CCSD(T) on a cluster against r²SCAN+rVV10": {"on_each_member's_sign": {"agree": 2, "disagree": 0}, "on_each_pair's_order": {"agree": 1, "disagree": 0}, "mean_difference": 0.025, "mean_absolute_difference_as_percent_of_the_mean_size": 1.3, "mean_absolute_difference_in_changes_between_members_as_percent_of_their_mean_size": 8.2}, "RPBE against r²SCAN+rVV10": {"on_each_member's_sign": {"agree": 2, "disagree": 0}, "on_each_pair's_order": {"agree": 1, "disagree": 0}, "mean_difference": -0.49, "mean_absolute_difference_as_percent_of_the_mean_size": 18.5, "mean_absolute_difference_in_changes_between_members_as_percent_of_their_mean_size": 23.5}}}]}